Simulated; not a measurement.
{"formula": "ZnIn2SnO6", "space_group": "R3", "property": "barrier to an ion's migration", "of": {"ion": "Zn", "charge": 2, "mechanism": "interstitial", "path": "the easiest"}, "method": {"name": "HSE06 in a supercell, on paths from nudged elastic bands in the learned potential PET-MAD", "program": "The DFT code, with UPET 0.3.1 and ASE 3.30 for the paths", "known_error": "In our tests on 21 barriers of charged defects in insulators, nearly all of them vacancies, HSE06 missed the measured one by 0.16 eV on average and was too low in 17, where r²SCAN missed by 0.13 eV."}, "notes": ["The barrier is the least energy, above the lowest form of one isolated interstitial, at which the hops that were found join into an endless path. The energy to make the interstitial, its binding to other defects, and zero-point motion are left out.", "The supercell has 80 atoms and repeats every 10.8 Å, with the crystal's lattice held. The interstitial is made by adding Zn²⁺, against a uniform background charge, so no polaron goes with it. The lattice is r²SCAN's, and HSE06's own could give another barrier. The potential has no notion of charge, so its own energies may be those of another charge.", "The potential's own figures, the hops' lengths and the size corrections come from structures that the learned potential PET-MAD relaxed and DFT didn't. The potential was trained on r²SCAN, and has no notion of charge.", "Each energy has its own size correction, for the strain between the defect and its periodic copies, which the potential finds in a cell of 320 atoms.", "HSE06 samples the supercell's whole zone with one special k-point.", "The limiting hop is that of DFT's path, and needn't be the one that sets the potential's own barrier.", "The search follows a limited number of forms and hops, and can miss a lower path.", "Fixed settings of the search for hops, unless a run says otherwise: BFGS relaxes the defect's forms to 0.015 eV/Å or for 150 steps, whichever comes first. Each hop is first relaxed halfway along, in up to 5 of the roomiest ways past the atoms in between. Only hops that may bear on a barrier, and a few more, get a band, by one of those ways. Another way gets one only if its middle lies below that band's top, so a lower way can be missed. A band starts with 5 to 9 images between its ends, and has springs of 1 eV/Å² and the improved tangent. FIRE moves it to 0.3 eV/Å or for 25 steps, and then, with its top image climbing and looser limits for the others, to 0.04 eV/Å or for 80 steps. A band that passes a resting place is split there. A top image that hasn't settled is then moved on its own, by BFGS. A hop is given up if its ends relax to other places, if over 0.12 eV/Å is left on its top image, or if an atom jumps over 2.2 Å between images. In a larger cell BFGS relaxes each form and saddle to 0.01 eV/Å or for 110 steps, with a saddle kept from moving along its unstable mode, or along its band if none is found. It counts as lost there if its fastest atom's distance to one of its 4 nearest neighbours changes by over 0.3 Å. Any band still running 120 minutes into the search is stopped, and so is any relaxation at 180 minutes.", "Fixed settings of the denser bands in PET-MAD: up to 12 hops that still have no saddle, and may decide the easiest path or the barrier that was asked for, get such bands from two starts, and keep the lower. Those have 7 to 35 images between their ends, whatever number the run has set, and springs of 5 eV/Å². FIRE moves them whole for up to 250 steps, and only then do their top images climb, by BFGS. They are given up 220 minutes into the search, and in this potential the search's other two limits on time are 180 minutes longer than usual.", "Fixed settings of DFT's correction of a hop: it takes up to 10 quasi-Newton steps, which start from the potential's force constants and move no atom over 0.2 Å. They end once the next is predicted to change the energy by under 0.02 eV, or 0.06 after the last that is allowed, and that change is added. A saddle whose first forces reach 0.15 eV/Å (rms) is also tested by a step off it, if any step is left. HSE06 takes its own such steps after the semilocal functional's, from that one's geometry and force constants wherever it has settled the cell.", "The values leave out spin–orbit coupling.", "The remaining notes are on the crystal's structure and ground state.", "The gap of an oxide of Zn, Cd, In or tetravalent Sn in r²SCAN is often half the real one."], "values": {"barrier_eV": 1.33, "path_crosses_the_crystal": "in the ab plane", "hops_calculated_in_DFT": [{"between": "form A and form B", "atoms_move_by_Å": [3.13, 1.73], "saddle_above_the_lowest_form_eV": 1.33}, {"between": "form B and form B", "length_Å": 5.4, "direction": "along a", "saddle_above_the_lowest_form_eV": 1.38}, {"between": "form B and form B", "atoms_move_by_Å": [3.14, 3.13], "saddle_above_the_lowest_form_eV": 1.41}, {"between": "form A and form B", "length_Å": 3.73, "saddle_above_the_lowest_form_eV": 1.54}], "neighbours_of_the_ion_that_moves_farthest": {"at_the_limiting_saddle": "3 O at 1.83 to 2.01 Å, 1 more O at 2.30 Å and 2 In at 2.69 Å", "nearest_other_atom_there": "Zn at 2.58 Å", "nearest_O_there_had_they_not_moved": "1.50 to 2.17 Å", "nearest_O_when_it_is_on_its_lattice_site": "6 at 2.03 to 2.31 Å"}, "size_correction_in_the_barrier_eV": 0.09, "by_the_learned_potential_alone": {"barrier_eV": 1.37, "energies_along_the_limiting_hop_without_size_correction_eV": [0.0, 0.5, 1.26, 1.32, 1.07, 0.55, 0.18], "limiting_hop_bows_by_Å": 0.4}}, "structure": {"cell": {"a": 5.398, "c": 14.326}, "sites": [["Zn", "3a", 0, 0, 0], ["In", "3a", 0, 0, 0.2199], ["In", "3a", 0, 0, 0.7235], ["Sn", "3a", 0, 0, 0.5121], ["O", "9b", 0.012, 0.7118, 0.6112], ["O", "9b", 0.0198, 0.3137, 0.1135]], "relaxed_in": "r²SCAN", "starting_structure": "a calculated one from the Alexandria database"}, "ground_state": {"method": "r²SCAN", "program": "dft", "energy_above_hull_meV_per_atom": 40, "magnetic_order": "none"}, "notes_on_the_results": {"notes": ["As the potential relaxes it, without DFT, the interstitial can rest in several forms. Form A is at (0.33, 0.67, 0.55), with 6 O at 2.04 to 2.22 Å, 1 In at 2.55 Å and 1 Zn at 2.35 Å. Form B, which is 0.26 eV higher, is at (0.00, 0.00, 0.36), with 6 O at 2.10 to 2.15 Å, 1 In at 2.53 Å and 1 Sn at 2.61 Å.", "For comparison, r²SCAN by the DFT code puts the limiting saddle 1.42 eV above the same form of the interstitial, with the same correction for the cell's size, where HSE06 has 1.33. r²SCAN's forces were already small for the interstitial and the saddle, which it left as the potential had relaxed them.", "On the interstitial as the potential had relaxed it, HSE06 found forces of 0.15 eV/Å (rms), and took 1 step, which moved atoms by up to 0.03 Å. On the saddle as the potential had relaxed it, HSE06 found forces of 0.15 eV/Å (rms), and took 1 step, which moved atoms by up to 0.08 Å.", "Of 11 candidate hops, the potential has a finished band for each. With no correction for the cell's size, it has the limiting hop's top at 1.32 eV. The lowest hops that this calculation left to the potential are one from form A to form B, in which 2 atoms move together, by 5.10 and 1.73 Å, with its top at 1.88 eV by a path that bows 3.1 Å; one from form B to form B, of 5.70 Å along ⟨−1 1 1⟩, at 1.89 eV by a path that bows 2.7 Å; one from form A to form B, in which 2 atoms move, but not in step, by 4.36 and 3.13 Å, at 1.89 eV by a path that bows 3.5 Å.", "HSE06's barrier was sought only for the easiest path. In the semilocal functional, the easiest path takes 1.38 eV, and joining hops into one network in all three directions takes 1.95 eV, by a calculation that rests partly on structures which only the potential relaxed. As the potential relaxes it, the path of the 1.95 eV hop bows 2.8 Å, so there may be other ways between its ends, which weren't followed.", "In the supercell the potential has 1.30 eV for the saddle that limits its own easiest path, and on the same structures, with no atom moved, a second potential, PET-OMat, has 1.33 eV."]}, "run_times": {"this_property": ["HSE06 single point, 14 runs: from 11 s (10 atoms, 50 k-points) to 56 s (81 atoms, 1 k-point, charged cell) on 16 vCPUs (AMD EPYC), summing to 9.7 min.", "r²SCAN single point, 7 runs: from 5 s (10 atoms, 50 k-points) to 24 s (81 atoms, 1 k-point, charged cell) on 4 vCPUs (AMD EPYC), summing to 2.2 min.", "The learned potential PET-MAD, relaxations and nudged elastic bands for an interstitial's hops, then single points of the smaller cell in PET-OMat (81 atoms, at least 11 paths, minima and saddles relaxed again with 321 atoms): 2.2 h on 16 vCPUs (AMD EPYC).", "The learned potential PET-MAD, finite-difference Hessian to precondition DFT's steps, 5 runs (81 atoms): 50 to 85 s each on 4 vCPUs, summing to 5.5 min.", "Together these used 38 vCPU-hours."]}}